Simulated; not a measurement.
{"formula": "Y4Fe7Ge6", "space_group": "Im-3m", "property": "magnetic ground state among collinear orders", "method": {"name": "r²SCAN", "program": "dft", "known_error": "On metals of V to Ni other than oxides and halides in our tests, it told rightly whether a magnet has a net moment or is an antiferromagnet in 82 of 96, made strong magnets' net moments 14% too large on average, and gave moments to 13 of 22 that have no magnetic order. Its competing phases and elements may have used any of our builds. Put on one zero, their energies agreed within 0.13 meV per atom in nine of ten, but about one magnetic run in fifty ended in another state."}, "notes": ["The moments are spins alone, and a site's is that within a sphere whose radius is about 0.4 of its atom's shortest bond.", "A label such as Fe1 counts that element's sites, in the structure's order.", "r²SCAN puts the magnetic metals Cr, Fe and Co too low in energy beside many of their compounds, so one that has been made can seem unstable, most of all where that element is among its competing phases.", "Plain r²SCAN's moments in the antiferromagnetic metals that we tested were about right where the measured ones are large, but 1 to 2 μB too high where those are about 2 μB or less. Plain r²SCAN also gives moments, small or large, to many metals that have no magnetic order."], "caution": "Some of these results are doubtful; see the notes after them.", "structure": {"cell": {"a": 8.338}, "sites": [["Y", "8c", 0.25, 0.25, 0.25], ["Fe", "2a", 0, 0, 0], ["Fe", "12d", 0.25, 0, 0.5], ["Ge", "12e", 0.3281, 0, 0]], "relaxed_in": "r²SCAN", "starting_structure": "a guess, made by putting other elements into a known structure and scaling its cell"}, "values": {"magnetic_order": "antiferromagnetic", "kind_of_order_is_decided_in_this_method": true, "net_moment_μB_per_formula_unit": 0.0, "site_moments_μB": {"Fe1": [3.11, -3.11], "Fe2": [2.27, -2.27]}, "list_of_orders": [{"order": "the ground state's order (spins opposed in all of the Fe2–Fe2 pairs at 2.94 Å and half of the Fe1–Fe2 pairs at 4.65 Å)", "energy_meV_per_magnetic_atom": -40}, {"order": "spins opposed in none of the Fe2–Fe2 pairs at 2.94 Å and all of the Fe1–Fe2 pairs at 4.65 Å", "energy_meV_per_magnetic_atom": -24}, {"order": "spins opposed in 1/3 of the Fe2–Fe2 pairs at 2.94 Å and 5/6 of the Fe1–Fe2 pairs at 4.65 Å", "energy_meV_per_magnetic_atom": -23}, {"order": "parallel spins", "energy_meV_per_magnetic_atom": 0}]}, "ground_state": {"method": "r²SCAN", "program": "dft", "energy_above_hull_meV_per_atom": 205}, "notes_on_the_results": {"notes": ["By their coarse meshes of k-points, the list's energies can be several meV off.", "Spins are opposed in all of the Fe2–Fe2 pairs at 2.95 Å and in none at 4.17 Å.", "This is the lowest state found from 14 collinear starts. The list's distances and energies, per Fe, are from rougher runs with fewer k-points, on the structure relaxed from parallel spins. With the two compared states relaxed and with the full k-points, this state lies 37 meV per Fe below parallel spins. The list leaves out further states, from −19.8 up."]}}